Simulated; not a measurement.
{"formula": "EuSnF7", "space_group": "P2_1/c", "property": "refractive index and optical absorption", "method": {"name": "r²SCAN by independent particles, moved to HSE06's gap, without excitons, local fields, phonons or spin–orbit coupling", "program": "dft", "known_error": "We have no test on magnets, and in our tests on 54 other crystals with direct gaps over 1.2 eV, it missed the refractive index measured below the gap by 3% on average."}, "notes": ["Spin–orbit coupling, which is left out, splits a partly filled f shell, and may change the gap and this spectrum markedly.", "The onsets share the error of HSE06's gap. We have no test on trivalent europium, whose empty 4f level may set the gap, and in our tests on three chalcogenides of divalent europium, whose gaps start from 4f levels, HSE06 was 1 to 1.5 eV narrower than the measured gap.", "The remaining notes are on the crystal's structure and ground state.", "r²SCAN puts Eu's filled 4f levels too high, which narrows the gap of a compound of divalent Eu or closes it, and its volume can be 5% too small. It also binds trivalent Eu too weakly, by about 0.6 eV for each Eu atom beyond its usual error, in our test against measurement.", "Beside the open 4f shell of trivalent Ce, Eu or Yb, the gap in r²SCAN usually opens at the 4f levels, and was 4 to 8 times too narrow in our tests on five oxides.", "With spin–orbit coupling a gap in r²SCAN is usually too narrow, so it needn't be nearer the real one than the gap without.", "r²SCAN can choose the wrong magnetic order, or give one to a crystal that really has none."], "caution": "Some of these results are doubtful; see the notes after them.", "values": {"refractive_index_at_long_wavelengths": 1.43, "electronic_permittivity": 2.03, "refractive_index_at_589_nm": 1.43, "refractive_index_at_589_nm_by_polarisation": {"at 18° from c": 1.42, "along b": 1.43, "at 10° from a": 1.44}, "birefringence_at_long_wavelengths": 0.015, "birefringence_at_589_nm": 0.016, "abbe_number": 100, "onset_of_direct_absorption_at_1_per_μm_eV": 5.1, "onset_above_band_gap_eV": 0.0, "onset_of_direct_absorption_at_10_per_μm_eV": 10.88, "direct_absorption_at_589_nm_per_μm": 0, "efficiency_of_an_ideal_solar_cell_0.5_μm_thick_by_direct_absorption_percent": 0.0}, "structure": {"cell": {"a": 9.043, "b": 5.621, "c": 12.167, "beta": 118.07}, "sites": [["Eu", "4e", 0.1876, 0.2417, 0.2656], ["Sn", "4e", 0.2724, 0.7424, 0.0434], ["F", "4e", 0.0265, 0.737, 0.9472], ["F", "4e", 0.0366, 0.5931, 0.7353], ["F", "4e", 0.259, 0.5485, 0.1738], ["F", "4e", 0.269, 0.0239, 0.1384], ["F", "4e", 0.2825, 0.0523, 0.4582], ["F", "4e", 0.2876, 0.5527, 0.4179], ["F", "4e", 0.4819, 0.2302, 0.3606]], "relaxed_in": "r²SCAN", "starting_structure": "a calculated one from the Materials Project"}, "ground_state": {"method": "r²SCAN", "program": "dft", "energy_above_hull_meV_per_atom": 0, "magnetic_order": "ferromagnetic", "kind_of_order_is_decided_in_this_method": false}, "notes_on_the_results": {"notes": ["Every transition is moved up by 4.19 eV, which makes the least direct gap 5.10 eV, as in HSE06. That is also its band gap.", "The transition across r²SCAN's least direct gap, at Γ, is forbidden or nearly so: its Kane energy 2|p|²/m is under 0.01 eV. No transition at that point up to 3.0 eV higher has a mean Kane energy of 1 eV.", "The polarisations' onsets lie close together: their spread, from where one reaches 1 per μm to where all do, is 0.07 eV.", "Up to 12 eV, the mean ε₂, smoothed by 0.1 eV, has peaks of 0.15 at 6.9 eV and 0.19 at 10.2 eV.", "The shift exceeds the gap that it corrects, so the strength of the absorption near the edge is uncertain. Where that absorption is strong, the index is uncertain too, even at long wavelengths. In a magnet one shift for all transitions is crude, and those within an ion's own shell, which colour many such crystals, are missing. r²SCAN misplaces the f levels of Eu, so the transitions from or to them are unreliable.", "The remaining notes are on the crystal's structure and ground state.", "Its Eu has a moment of about 6 μB, which marks it as trivalent, or nearly so. The real trivalent ion has no moment in its ground state, since its orbital moment, which is left out here, cancels its spin. r²SCAN also puts its one empty majority-spin 4f level at or just above the Fermi level, which closes any real gap or makes it far too narrow.", "The magnetic order is undecided, since the lowest states are too close to rank with confidence.", "The ground state's band edges weren't searched for again with spin–orbit coupling, so its gap with that may be too wide."]}, "run_times": {"this_property": ["HSE06 single point with band energies (36 atoms, 18 k-points, bands at 6 k-points, spin-polarised): 91 s on 32 vCPUs (AMD EPYC).", "r²SCAN single point with independent-particle optics (36 atoms, 96 k-points, 48-point k-mesh for the optics, 334 bands, k·p interpolation between the k-points, spin-polarised): 1.9 min on 16 vCPUs (AMD EPYC).", "r²SCAN single point with independent-particle optics (36 atoms, 96 k-points, 1 k-point for the optics, 95 empty bands, spin-polarised): 5.2 min on 16 vCPUs (AMD EPYC).", "Together these used 2.7 vCPU-hours."]}}